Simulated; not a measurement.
{"formula": "Co5Ge", "space_group": "Cmmm", "property": "magnetic moments under pressure", "method": {"name": "r²SCAN, from cells of slightly less and more volume with the shape and atoms relaxed, at 0 K", "program": "dft", "known_error": "In our tests of r²SCAN on three strongly magnetic metals, the net moment's fall with pressure was within 12% of the measured one in two of them, but three times too small in YFe₂, and in 29 crystals whose d ln m/d ln V was 1 or more, another meta-GGA found no magnetic order in half, and typically differed by a factor of two in the rest."}, "notes": ["The remaining notes are on the crystal's structure and ground state.", "r²SCAN puts the magnetic metals Cr, Fe and Co too low in energy beside many of their compounds, so one that has been made can seem unstable, most of all where that element is among its competing phases.", "r²SCAN can give a metal moments that are too large, or that the real one lacks, and can choose the wrong order."], "caution": "Some of these results are doubtful; see the notes after them.", "structure": {"cell": {"a": 3.592, "b": 10.497, "c": 3.604}, "sites": [["Co", "2a", 0, 0, 0], ["Co", "4i", 0, 0.3288, 0], ["Co", "4j", 0, 0.1718, 0.5], ["Ge", "2c", 0.5, 0, 0.5]], "relaxed_in": "r²SCAN", "starting_structure": "a calculated one from the Alexandria database"}, "values": {"log_moment_slope_with_log_volume": 0.62, "hydrostatic_bulk_modulus_GPa": 180}, "ground_state": {"method": "r²SCAN", "program": "dft", "energy_above_hull_meV_per_atom": 69, "magnetic_order": "ferromagnetic"}, "notes_on_the_results": {"notes": ["With 2% less and more volume (steps of 0.02 in ln V), and the shape and atoms relaxed, in the same magnetic order, the pressure changes by +3.69 and −3.49 GPa, which is a bulk modulus of 180 GPa. Each 1% of volume changes a by 0.26%, b by 0.44% and c by 0.30%.", "The integral of the spin density's size, which is 1.59 μB per atom, changes by −1.34% when squeezed and by +1.12% when stretched, so d ln m/d ln V is 0.62. The net moment changes by −0.131 and +0.102 μB per formula unit.", "Its elastic constants didn't settle whether the structure is mechanically stable, and these results are for it with its symmetry kept."]}, "run_times": {"this_property": ["r²SCAN relaxation in a fixed cell, 8 runs (6 atoms, 1,344 k-points, spin-polarised): from 27 s (2 steps) to 30 s (3 steps) on 16 vCPUs, summing to 3.8 min."]}}